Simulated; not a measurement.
{"material": "PtSn₄ on Si(001)", "family": "metallic compounds on silicon and germanium", "design": {"semiconductor": "Si", "face": "(001)", "contact": "PtSn4"}, "method": "Our DFT code. The contact is strained by up to 7% to fit the semiconductor's face, in up to eight orientations. For each, the learned potential PET-MAD searches where the two crystals end and how their outer atoms lie. Cells are ranked by its interface energy plus its energy for straining 1 nm of the contact. The lowest four, of those within 0.4 J/m² of the lowest, are relaxed in r²SCAN with PAW at 480 eV. Each alternates semiconductor and contact, with no vacuum and two interfaces, which are searched separately. Unless the face is polar, its barrier is the mean of the two. The electrostatic potential in the semiconductor's middle places the bulk's HSE06 band edges against r²SCAN's Fermi level, and the result is the mean over the cells. A cell's k-mesh is shifted to leave out the zone's centre and its other high-symmetry points, so that r²SCAN's narrow gap holds the Fermi level back less. VASP supplied the edges' small steps from the k-mesh to the true extrema, and the valence edge's rise by spin–orbit coupling.", "check_against_measurements": {"summary": "This method failed its comparison with measurements on such contacts. Against published barriers of 12 compound contacts on Si and Ge, half of them sputtered nitrides and most with one reading, it was 0.30 eV off (root mean square). The difference between two contacts was 0.36 eV off, which is worse than the 0.26 eV of predicting none, and had the right sign in only 7 of 18 pairs that differ by 0.2 eV or more. Three of the nitrides, including the worst miss, had an amorphous layer at the interface, which the calculation lacks, but it fails without them too. SiGe and interface energies are unchecked. So these values are this method's, and aren't known to be a real contact's.", "properties": {}}, "no_result": "1 of its 1 searches gave no sound cell, as atoms overlapped or sank too deep into the semiconductor, or their runs were lost.", "run_times": ["structure search with the learned potential PET-MAD, 2 runs (137 to 143 atoms): 530 to 684 s each on 16 vCPUs (AMD EPYC)."]}